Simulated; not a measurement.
{"formula": "NaCa2PuO6", "space_group": "P2_1/c", "property": "magnetic ground state among collinear orders", "method": {"name": "r²SCAN+U (U = 1 eV on Pu)", "program": "dft", "known_error": "Our tests don't give its error for the magnetic order of a compound of Np or Pu, and it can choose the wrong order, or give one to a crystal that really has none."}, "notes": ["The moments are spins alone, and a site's is that within a sphere whose radius is about 0.4 of its atom's shortest bond.", "A label such as O1 counts that element's sites, in the structure's order.", "The values with spin–orbit coupling rest on a further run, with no atom moved and the spins started along c. All the others leave it out. A small change in an actinide's spin doesn't show that the coupling matters little.", "The moments on plutonium are the spins alone, without the orbital moment, which opposes the spin and is usually as large or larger. The real moments on plutonium, and their order, may be quite different, or they may vanish.", "With spin–orbit coupling a gap in r²SCAN+U is usually too narrow, so it needn't be nearer the real one than the gap without."], "caution": "Some of these results are doubtful; see the notes after them.", "values": {"magnetic_order": "ferromagnetic", "kind_of_order_is_decided_in_this_method": false, "net_moment_μB_per_formula_unit": 1.0, "magnetisation_T": 0.086, "site_moments_μB": {"Pu": 1.23, "O1": -0.07, "O2": -0.08, "O3": -0.08}, "with_spin_orbit": {"sizes_of_spin_moments_μB": {"Pu": 1.12}, "net_spin_moment_μB_per_formula_unit": 0.97}, "without_it_on_the_same_k_points": {"sizes_of_spin_moments_μB": {"Pu": 1.23}, "net_spin_moment_μB_per_formula_unit": 1.0}, "list_of_orders": [{"order": "parallel spins", "energy_meV_per_magnetic_atom": 0}, {"order": "spins opposed in all of the Pu–Pu pairs at 5.63 Å, none at 5.71 Å and none at 5.89 Å", "energy_meV_per_magnetic_atom": 0.4}, {"order": "spins opposed in none of the Pu–Pu pairs at 5.63 Å, half at 5.71 Å and all at 5.89 Å", "energy_meV_per_magnetic_atom": 0.4}, {"order": "spins opposed in none of the Pu–Pu pairs at 5.63 Å, half at 5.71 Å and none at 5.89 Å", "energy_meV_per_magnetic_atom": 0.5}]}, "structure": {"cell": {"a": 5.632, "b": 5.889, "c": 9.784, "beta": 123.06}, "sites": [["Na", "2a", 0, 0, 0], ["Ca", "4e", 0.2127, 0.059, 0.7371], ["Pu", "2d", 0.5, 0, 0.5], ["O", "4e", 0.1656, 0.1801, 0.4508], ["O", "4e", 0.2385, 0.7288, 0.4101], ["O", "4e", 0.4134, 0.075, 0.2783]], "relaxed_in": "r²SCAN+U (U = 1 eV on Pu)", "starting_structure": "a calculated one from the Alexandria database"}, "ground_state": {"method": "r²SCAN+U", "program": "dft", "energy_above_hull_meV_per_atom": 0}, "notes_on_the_results": {"notes": ["By their coarse meshes of k-points, the list's energies can be several meV off.", "The lowest orders that were compared lie within 1 meV per magnetic atom of each other, so in this method the crystal would order only below about 10 K, if at all, unless other pairs of spins couple more strongly.", "The magnetic order is undecided, since the lowest states are too close to rank with confidence. One of them has opposed spins and no net moment, and the values are for another.", "This is the lowest state found from nine collinear starts. The list's distances and energies, per Pu, are from rougher runs with fewer k-points, on the structure relaxed from parallel spins. With the full k-points, and relaxed only where that promised a gain, the best other state lies 0.4 meV per Pu higher. The gap depends on the order: in r²SCAN+U and on the same k-points, another state, with opposed spins and no net moment, has a gap that is 0.08 eV wider. The list leaves out further states, from +0.5 up.", "The electrons with a U may settle in several states, and this is the lowest that a search found in this cell."]}}